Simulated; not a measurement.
{"material": "P6/mmm YSi₂(10-10) on Fm-3m Co₂FeSi(100)", "family": "joints between two conductors", "design": {"substrate": "Co2FeSi", "film": "YSi2 P6/mmm", "fit": 1}, "method": "One abrupt interface between two stoichiometric slabs in vacuum, at 0 K, with the film strained to the substrate. Indices are on the axes of each space group's standard setting. Each crystal was relaxed beforehand in r²SCAN+rVV10 in VASP. The learned potential PET-MAD ranked its faces and endings, and with D3 chose the arrangement, and but for magnetic metals and some other magnets set the film's thinning and inner displacements and each slab's far face, which DFT holds as they are. r²SCAN+rVV10 in our DFT code (PAW, 480 eV, dipole correction) relaxed up to 6 Å on each side of the interface, and the same atoms of each slab alone, for up to three pairs of endings. The values are those of the pair with the highest work of separation less the cost of its two cuts, which is the potential's less what the bare slabs gain in DFT.", "check_against_measurements": {"summary": "The works were compared with published values for 30 pairs. The 6 pairs of solid elements, whose values rest on estimated surface energies, were 0.27 J/m² off (root mean square), but the 24 of a metal on a carbide, nitride or boride, mostly measured as liquid drops and then raised by 28% (the median by which the solid metals' calculated surface energies exceed their liquids' measured surface tensions), were 1.3 J/m² too high on average, and their differences hardly beat predicting none (1.15 against 1.26 J/m²). The work functions of 41 faces, nearly all of elements, were 0.31 eV off, and 0.11 eV too low on average. Works between other compounds, and the distance, are unchecked. About a fifth of the library was added after this comparison: most of its magnets, ordered alloys and semimetals, every crystal of over 24 atoms, and those with Pr, Nd or a noble gas.", "properties": {"work of separation": {"bar": "missed, with an error in a change of 1.18 J/m², against a bar of 0.45 and 1.44 for predicting no change", "least_change_taken_as_resolved": "1.45 J/m²"}, "contact potential": {"bar": "missed, with an error in a change of 0.41 eV, against a bar of 0.30 and 0.82 for predicting no change", "least_change_taken_as_resolved": "0.45 eV"}}}, "warnings": ["r²SCAN often makes a magnetic metal's moments too large, as it may Co₂FeSi's.", "Nothing tests how far the two crystals would react in time, or whether this interface could be grown. Other faces, endings or oxygen contents can give very different values."], "substrate": {"formula": "Co2FeSi", "space_group": "Fm-3m", "lattice_lengths_A": [5.587, 5.587, 5.587], "face": "(100)", "cells_in_the_ending": 1, "outer_planes_before_relaxing": "Co₂, FeSi at 1.4 Å, Co₂ at 2.8 Å", "on_the_relaxed_bare_face": "each element's outermost atom lies at a depth of 0.0 Å for Co, 1.2 Å for Si and 1.2 Å for Fe", "bare_work_function_eV": 4.28}, "film": {"formula": "YSi2", "space_group": "P6/mmm", "lattice_lengths_A": [4.067, 4.067, 3.975], "face": "(10-10)", "cells_in_the_ending": 1, "outer_planes_before_relaxing": "Si, Y at 1.2 Å, Si at 2.3 Å", "on_the_relaxed_bare_face": "each element's outermost atom lies at a depth of 0.0 Å for Si and 1.1 Å for Y", "note": "The lattice lengths are the unstrained crystal's, and the bare levels the strained film's.", "bare_work_function_eV": 4.49}, "fit": "1 cell of YSi₂(10-10) on 1 of Co₂FeSi(100), with [1-210] along [011], in 15.6 Å² and 32 atoms; the film is strained by −0.6% and −2.9% in the plane and +2.7% along its normal", "values": {"work_of_separation_J_per_m2": 5.54, "shortest_distance_across_A": 2.3, "contact_potential_eV": 0.21}, "standard_errors": {}, "definitions": {"work_of_separation_J_per_m2": "The energy to part the interface into two relaxed slabs, with the film still strained.", "shortest_distance_across_A": "The shortest distance between an atom of the substrate and one of the film.", "contact_potential_eV": "The film's work function less the substrate's, on the bare faces that join."}, "search": ["the learned potential PET-MAD, with D3's dispersion, relaxed 32 placings of 2 pairs of endings, and has a work of separation of 5.11 J/m² for this one", "Co₂FeSi ends, before relaxing and in one cell of its face, in Co₂, FeSi at 1.4 Å, Co₂ at 2.8 Å", "YSi₂ ends, before relaxing and in one cell of its face, in Si, Y at 1.2 Å, Si at 2.3 Å", "the potential has no spin, and was given Ni in place of Co and Cr in place of Fe", "in the search, magnetic Co₂FeSi kept its bulk's structure throughout"], "other_endings": ["in the same DFT with Co₂FeSi ending in FeSi, Co₂ at 1.4 Å, FeSi at 2.8 Å, which ranks 2.65 J/m² behind: contact potential +0.31 eV and work of separation 3.08 J/m², with a bare work function of 4.18 eV for Co₂FeSi and Si–Fe nearest across (its joined cell's furthest atom, of Si, moved 0.13 Å)"], "bonding": "shortest distance across 2.30 Å (Si–Co, the film's atom first); contacts within 1.17 times their covalent radii and 0.7 Å of both atoms' shortest: Si–Co 25.6 per nm² at 2.30–2.31 Å, Si–Fe 6.4 per nm² at 2.56 Å", "magnetism": ["bulk Co₂FeSi is ferromagnetic, with 1.5 µB on Co and 3.1 µB on Fe and 6.0 µB for each formula unit, which came lowest from 10 collinear starts in VASP's r²SCAN before it was relaxed, by 186 meV for each magnetic atom; longer and non-collinear orders weren't tried, and the real crystal's may differ", "in our DFT code's spheres, which differ from VASP's, its magnetic atoms nearest the interface have 1.1 to 1.2 µB on Co, against 1.6 µB on Co at the bare face; inside the slab they have 3.1 µB on Fe and 1.5 µB on Co", "with spins started as in the bulk, the joined cell has 28.9 µB, and its parts 29.2"], "moments_of_the_structures_atoms_bohr_magnetons": [3.25, 0.02, 1.56, 1.56, 3.06, -0.0, 1.52, 1.52, 3.09, 0.0, 1.51, 1.5, 3.07, -0.01, 1.48, 1.48, 2.98, -0.02, 1.16, 1.13, -0.0, -0.0, 0.0, -0.0, -0.0, -0.0, 0.0, -0.01, 0.01, -0.01, -0.01, -0.01], "structure": {"cell_A": [[3.951, 0.0, 0.0], [0.0, 3.951, 0.0], [0.0, 0.0, 40.32]], "symbols": "Fe Si Co Co Fe Si Co Co Fe Si Co Co Fe Si Co Co Fe Si Co Co Si Y Si Si Y Si Si Y Si Si Y Si", "substrate_atoms": 20, "positions_from_the_learned_potential_A": [[1.98, 1.98, 6.78], [0.0, 0.0, 6.78], [3.95, 1.98, 8.18], [1.98, -0.0, 8.18], [0.0, 0.0, 9.58], [1.98, 1.98, 9.58], [1.98, -0.0, 10.97], [-0.0, 1.98, 10.97], [1.98, 1.98, 12.37], [0.0, 0.0, 12.37], [-0.0, 1.98, 13.77], [1.98, -0.0, 13.77], [0.0, 0.0, 15.17], [1.98, 1.98, 15.17], [1.98, -0.0, 16.56], [-0.0, 1.98, 16.56], [1.98, 1.98, 17.96], [0.0, 0.0, 17.96], [-0.0, 1.98, 19.36], [1.98, -0.0, 19.36], [3.93, 1.97, 33.54], [1.96, 3.95, 32.43], [3.94, 1.97, 31.25], [1.96, 1.97, 30.0], [3.94, 3.95, 28.78], [1.96, 1.97, 27.67], [3.94, 1.97, 26.42], [1.97, 3.95, 25.29], [3.95, 1.97, 24.07], [1.97, 1.97, 22.85], [3.95, 3.95, 21.71], [1.98, 1.97, 20.51]], "relaxed_positions_A": [[1.98, 1.98, 6.78], [0.0, 0.0, 6.78], [3.95, 1.98, 8.18], [1.98, 0.0, 8.18], [0.0, 0.0, 9.58], [1.98, 1.98, 9.58], [1.98, 0.0, 10.97], [0.0, 1.98, 10.97], [1.98, 1.98, 12.37], [0.0, 0.0, 12.37], [0.0, 1.98, 13.77], [1.98, 0.0, 13.77], [-0.0, -0.0, 15.17], [1.98, 1.98, 15.17], [1.98, -0.0, 16.54], [0.0, 1.97, 16.55], [1.98, 1.98, 17.92], [0.0, -0.0, 18.0], [0.0, 1.97, 19.3], [1.98, -0.0, 19.28], [3.92, 1.97, 33.66], [1.95, 3.95, 32.55], [3.93, 1.97, 31.38], [1.95, 1.97, 30.12], [3.93, 3.95, 28.91], [1.95, 1.97, 27.8], [3.93, 1.98, 26.55], [1.96, 3.95, 25.33], [3.95, 1.97, 24.14], [1.97, 1.98, 22.85], [3.95, 3.95, 21.68], [1.98, 1.98, 20.47]], "largest_force_eV_per_A": 0.02}, "run_times": ["structure search with the learned potential PET-MAD and D3 (32 atoms): 53 s on 16 vCPUs (AMD EPYC).", "r²SCAN+rVV10 relaxation of a slab in our DFT code, 5 runs (12 to 32 atoms): 22 to 306 s each on 16 vCPUs (AMD EPYC, Intel Xeon).", "r²SCAN+rVV10 single point of a slab in our DFT code, 5 runs (12 to 32 atoms): 19 to 163 s each on 16 vCPUs (AMD EPYC, Intel Xeon)."]}